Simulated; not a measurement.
{"formula": "CuAu3Ga", "space_group": "P-1", "property": "relaxed structure and formation energy", "method": {"name": "r²SCAN", "program": "dft", "known_error": "On alloys and other crystals with few anions or none in our tests, it missed measured formation enthalpies by 0.05 eV per atom and volumes by 1.5% on average. Its competing phases and elements may have used any of our builds. Put on one zero, their energies agreed within 0.13 meV per atom in nine of ten, but about one magnetic run in fifty ended in another state."}, "notes": ["The values with spin–orbit coupling rest on a further run, with no atom moved. All the others leave it out.", "The hull is built from a list of measured and predicted phases of these elements, in the same method. Most of those were relaxed by a learned potential and then loosely by DFT, which in a few left the potential's cell as it was.", "In our tests the cohesive energies of 22 transition metals missed by 0.4 eV per atom on average, and a compound carries its elements' errors in proportion.", "The states at the Fermi level are averaged over about 0.1 eV.", "A label such as Au1 counts that element's sites, in the structure's order.", "The formation energy is relative to fcc Cu, fcc Au and α-Ga.", "Our list of phases has no other structure of this formula, so none was compared."], "structure": {"cell": {"a": 4.618, "b": 4.607, "c": 7.886, "alpha": 72.81, "beta": 88.56, "gamma": 82.2}, "sites": [["Cu", "2i", 0.2128, 0.1951, 0.1962], ["Au", "2i", 0.2645, 0.5932, 0.3777], ["Au", "2i", 0.2627, 0.9759, 0.6163], ["Au", "2i", 0.285, 0.7882, 0.9977], ["Ga", "2i", 0.2212, 0.39, 0.8036]], "relaxed_in": "r²SCAN", "before_relaxation": {"source": "a calculated one from the Alexandria database", "space_group": "P-1", "cell": {"a": 4.7, "b": 4.742, "c": 7.799, "alpha": 73.03, "beta": 88.28, "gamma": 83.26}, "sites": [["Cu", "2i", 0.2198, 0.1961, 0.2015], ["Au", "2i", 0.26, 0.6, 0.3809], ["Au", "2i", 0.26, 0.9873, 0.6149], ["Au", "2i", 0.2793, 0.7938, 0.9991], ["Ga", "2i", 0.2245, 0.4023, 0.8032]]}}, "values": {"formation_energy_eV_per_atom": -0.082, "energy_above_hull_meV_per_atom": 36, "cohesive_energy_eV_per_atom": 3.48, "band_gap_eV": 0.0, "states_at_fermi_level_per_eV_per_atom": 0.29, "unenhanced_sommerfeld_coefficient_mJ_per_K2_per_mol_of_atoms": 0.68, "density_g_per_cm3": 15.15, "volume_Å3_per_atom": 15.88, "magnetic_order": "none", "formation_energy_with_spin_orbit_eV_per_atom": -0.09, "band_gap_with_spin_orbit_eV": 0.0, "states_at_fermi_level_with_spin_orbit_per_eV_per_atom": 0.29, "dimensions_of_bonding": 3, "is_polar": false, "nearest_neighbours_Å": {"Cu–Ga": 2.58, "Au–Ga": 2.67, "Cu–Au": 2.68}, "neighbours": {"Cu": "2 Ga at 2.58 and 2.96 Å and 9 Au (8 at 2.68 to 2.78 and 1 at 3.17 Å)", "Au1": "3 Ga (1 at 2.67, 1 at 2.74 and 1 at 3.22 Å), 2 Cu at 2.68 and 2.70 Å and 8 Au at 2.81 to 3.17 Å", "Au2": "3 Cu (1 at 2.69, 1 at 2.77 and 1 at 3.17 Å), 2 Ga at 2.70 and 2.72 Å and 8 Au at 2.81 to 3.17 Å", "Au3": "4 Ga at 2.69 to 2.86 Å, 4 Cu at 2.74 to 2.78 Å and 5 Au at 2.87 to 3.08 Å", "Ga": "2 Cu at 2.58 and 2.96 Å and 9 Au (8 at 2.67 to 2.86 and 1 at 3.22 Å)"}, "shortest_distances_of_other_pairs_Å": {"Cu–Cu": 3.87, "Ga–Ga": 3.97}, "lowest_mixture_of_other_formulas": [{"formula": "Cu2Au3", "space_group": "I4/mmm", "share_of_atoms": 0.5, "formation_energy_eV_per_atom": -0.05, "structure_is_from": "Alexandria"}, {"formula": "Au3Ga2", "space_group": "Pnma", "share_of_atoms": 0.5, "formation_energy_eV_per_atom": -0.187, "structure_is_from": "Alexandria"}], "energy_above_that_mixture_meV_per_atom": 36}, "notes_on_the_results": {"notes": ["DFT reaches this structure both by itself and after a learned potential has taken the relaxation's first steps. No distortion of lower symmetry was looked for, except any that an order of spins or orbitals brings, so the crystal may be unstable against one.", "No lower state came from starting with parallel spins."]}, "run_times": {"relaxation_and_ground_state": ["The learned potential PET-MAD, first guess at the structure, which DFT may not use (10 atoms): 18 s on 4 vCPUs (AMD EPYC).", "r²SCAN single point, 2 runs (10 atoms, spin-polarised): 22 s (72 k-points) and 24 s (75 k-points) on 4 vCPUs (AMD EPYC).", "r²SCAN single point, 4 runs (10 atoms): from 10 s (216 k-points, light settings) to 22 s (616 k-points) on 16 vCPUs (AMD EPYC), summing to 61 s.", "r²SCAN relaxation, 5 runs (10 atoms): from 10 s (90 k-points, 5 steps) to 53 s (270 k-points, 14 steps) on 16 vCPUs (AMD EPYC), summing to 3.0 min.", "r²SCAN single point with band energies (10 atoms, 320 k-points, bands at 734 k-points): 28 s on 16 vCPUs (AMD EPYC).", "r²SCAN single point with density of states (10 atoms, 140 k-points, 1,120-point k-mesh for the density of states): 19 s on 16 vCPUs (AMD EPYC).", "r²SCAN+SOC single point with density of states (10 atoms, 140 k-points, 1,120-point k-mesh for the density of states): 95 s on 16 vCPUs (AMD EPYC).", "Together these used 1.8 vCPU-hours."]}}